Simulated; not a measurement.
{"formula": "Ba3GeO5", "space_group": "I4/mcm", "property": "large polarons", "method": {"name": "r²SCAN, by Fröhlich's model and Feynman's solution of it, from the band masses, the Born charges and the vibrations at Γ", "program": "dft", "known_error": "In our tests on six simple semiconductors and halides, the electrons' coupling lay within 20% of the value that follows from measurements in five (listed by Devreese, arXiv:cond-mat/0004497) and was half of it in CuCl (whose measured phonon we took from memory), and holes, edges of d or f bands and compounds of Pb, Bi or Po weren't tested."}, "notes": ["The remaining notes are on the crystal's structure and ground state.", "The gap in r²SCAN is typically 20 to 30% too narrow, by our tests."], "caution": "Some of these results are doubtful; see the notes after them.", "values": {"electron_frohlich_coupling": null, "electron_polaron_binding_meV": null, "electron_polaron_mass_m_e": null, "hole_frohlich_coupling": null, "hole_polaron_binding_meV": null, "hole_polaron_mass_m_e": null, "mean_longitudinal_polar_phonon_meV": null}, "structure": {"cell": {"a": 7.316, "c": 11.639}, "sites": [["Ba", "4a", 0, 0, 0.25], ["Ba", "8h", 0.1819, 0.6819, 0], ["Ge", "4b", 0, 0.5, 0.25], ["O", "4c", 0, 0, 0], ["O", "16l", 0.1348, 0.6348, 0.3424]], "relaxed_in": "r²SCAN", "starting_structure": "a calculated one from the Materials Project"}, "ground_state": {"method": "r²SCAN", "program": "dft", "energy_above_hull_meV_per_atom": 0, "magnetic_order": "none"}, "notes_on_the_results": {"notes": ["A vibration at Γ is imaginary, at 37i cm⁻¹, so the crystal would distort. That vibration's kinetic energy is 54% Ba and 44% O. The model can't be solved with that vibration. ε∞, which doesn't depend on the vibrations, is 3.68."]}, "run_times": {"this_property": ["r²SCAN DFPT Γ-point phonons, permittivity and Born charges with their ground state (18 atoms, 32 k-points, 64-point k-mesh for the field's response in a reduced basis): 2.6 min on 16 vCPUs (AMD EPYC).", "r²SCAN DFPT Γ-point phonons with their ground state (18 atoms, 5×5×5 k-mesh): 4.8 min on 16 vCPUs (AMD EPYC).", "r²SCAN single point with band energies (18 atoms, 32 k-points, bands at 49 k-points): 5 s on 16 vCPUs (AMD EPYC).", "r²SCAN single point with band energies, 2 runs (18 atoms, 32 k-points, bands at 5 k-points): 15 s each on 4 vCPUs (Intel Xeon).", "Together these used 2.0 vCPU-hours."]}}